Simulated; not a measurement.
{"formula": "Cs2SrCaI6", "space_group": "Fm-3m", "property": "band gap", "method": {"name": "HSE06, without phonons or spin–orbit coupling, but for the values that name the coupling", "program": "dft"}, "notes": ["The change that spin–orbit coupling makes to the gap is from HSE06 made self-consistent with it."], "values": {"band_gap_eV": 4.73, "gap_type": "direct", "valence_top_at": "Γ", "conduction_bottom_at": "Γ", "least_direct_gap_eV": 4.73, "band_gap_with_spin_orbit_eV": 4.5, "least_direct_gap_with_spin_orbit_eV": 4.5}, "structure": {"cell": {"a": 12.461}, "sites": [["Cs", "8c", 0.25, 0.25, 0.25], ["Sr", "4a", 0, 0, 0], ["Ca", "4b", 0.5, 0.5, 0.5], ["I", "24e", 0.2549, 0, 0]], "relaxed_in": "r²SCAN+rVV10", "starting_structure": "a calculated one from the Alexandria database"}, "ground_state": {"method": "r²SCAN+rVV10", "program": "dft", "energy_above_hull_meV_per_atom": 43, "band_gap_eV": 4.31, "band_gap_with_spin_orbit_eV": 4.11, "magnetic_order": "none"}, "notes_on_the_results": {"on_the_method": {"known_error": "In our tests on ten ionic halides to which it gave 4 to 6 eV, HSE06 was 1.1 to 2.6 eV narrower than the measured band gap."}}, "run_times": {"this_property": ["HSE06 single point with band energies (10 atoms, 16 k-points, bands at 2 k-points): 8 s on 16 vCPUs (AMD EPYC).", "HSE06 single point (10 atoms, 2×2×2 k-mesh): 11 s on 16 vCPUs (Intel Xeon).", "HSE06+SOC single point (10 atoms, 2×2×2 k-mesh): 48 s on 16 vCPUs (AMD EPYC).", "Together these used 18 vCPU-minutes."]}}